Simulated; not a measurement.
{"formula": "Au3SnP7", "space_group": "P2_1/m", "property": "electric field gradients and quadrupole couplings", "method": {"name": "r²SCAN", "program": "dft", "known_error": "These runs use's own PAW data, which differ from the ground state's."}, "notes": ["The gradients are for atoms at rest. Vzz is the tensor's principal value of largest size. A coupling is the size of eQVzz/h, for the isotope's tabulated quadrupole moment Q (Stone, IAEA, INDC(NDS)-0833, 2021). A site's number counts its element's sites in the structure's order.", "Spin–orbit coupling is left out, which can move the gradients at and beside Au and Sn. In our tests it moved some heavy elements' by next to nothing, and Bi's in Bi₂Se₃ by over half.", "The remaining notes are on the crystal's structure and ground state.", "The ground state's two gaps alone don't show whether spin–orbit coupling has inverted the bands."], "caution": "The crystal's structure or ground state is in some doubt; see the notes after the results.", "structure": {"cell": {"a": 6.331, "b": 11.06, "c": 6.449, "beta": 108.72}, "sites": [["Au", "2e", 0.0715, 0.25, 0.3157], ["Au", "4f", 0.3146, 0.6, 0.6881], ["Sn", "2e", 0.69, 0.25, 0.9585], ["P", "2e", 0.2635, 0.25, 0.7146], ["P", "4f", 0.1653, 0.0788, 0.8337], ["P", "4f", 0.2004, 0.5882, 0.2908], ["P", "4f", 0.2812, 0.0917, 0.195]], "relaxed_in": "r²SCAN", "starting_structure": "a calculated one from the Materials Project"}, "values": {"sites": {"Au1": {"Vzz_1e21_V_per_m2": 6.67, "asymmetry": 0.2, "Vzz_axis": "towards a neighbouring Sn", "isotope": "197Au", "quadrupole_coupling_size_MHz": 88.2, "highest_NQR_line_MHz": 44.4}, "Au2": {"Vzz_1e21_V_per_m2": 17.2, "asymmetry": 0.63, "Vzz_axis": "at 76° to its shortest bond (to P)", "isotope": "197Au", "quadrupole_coupling_size_MHz": 227, "highest_NQR_line_MHz": 121}, "Sn": {"Vzz_1e21_V_per_m2": -9.37, "asymmetry": 0.31}, "P1": {"Vzz_1e21_V_per_m2": 6.15, "asymmetry": 0.76}, "P2": {"Vzz_1e21_V_per_m2": -5.15, "asymmetry": 0.31}, "P3": {"Vzz_1e21_V_per_m2": -5.41, "asymmetry": 0.71}, "P4": {"Vzz_1e21_V_per_m2": -6.9, "asymmetry": 0.75}}}, "ground_state": {"method": "r²SCAN", "program": "dft", "energy_above_hull_meV_per_atom": 0, "magnetic_order": "none"}, "notes_on_the_results": {"notes": ["By Löwdin's projections in the DFT code, Au1's d orbitals hold 9.62 electrons, and dxy + dx²−y² − (dxz + dyz)/2 − dz² is +0.01, with z along the axis of Vzz; Au2's d orbitals hold 9.64 electrons, and dxy + dx²−y² − (dxz + dyz)/2 − dz² is −0.03, with z along the axis of Vzz. These counts move charge from anions to cations, so they compare only between sites with like neighbours, and to about 0.03 electron. A positive imbalance makes Vzz more positive, but uneven p orbitals, which aren't counted, often outweigh it.", "The gradient at Au1 and Au2 is less sure than the known error says. Those of linear gold(I) were 11 to 38% too small, and those of square-planar gold(III) up to 1.9 mm/s off, most of all where the measured one is near zero.", "The remaining notes are on the crystal's structure and ground state.", "In r²SCAN, a gap as narrow as this crystal's is often half the real one, or less."]}, "run_times": {"this_property": ["r²SCAN single point with electric field gradients (22 atoms, 108 k-points): 48 s on 4 vCPUs (Intel Xeon).", "r²SCAN single point (22 atoms, 108 k-points): 21 s on 16 vCPUs (AMD EPYC).", "Together these used 8.8 vCPU-minutes."]}}